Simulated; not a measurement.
{"formula": "Pu3HfO7", "space_group": "Cmcm", "property": "magnetic ground state among collinear orders", "method": {"name": "r²SCAN+U (U = 1 eV on Pu)", "program": "dft", "known_error": "Our tests don't give its error for the magnetic order of a compound of Np or Pu, and it can choose the wrong order, or give one to a crystal that really has none."}, "notes": ["The moments are spins alone, and a site's is that within a sphere whose radius is about 0.4 of its atom's shortest bond.", "A label such as Pu1 counts that element's sites, in the structure's order.", "The values with spin–orbit coupling rest on a further run, with no atom moved and the spins started along c. All the others leave it out. A small change in an actinide's spin doesn't show that the coupling matters little.", "The moments on plutonium are the spins alone, without the orbital moment, which opposes the spin and is usually as large or larger. The real moments on plutonium, and their order, may be quite different, or they may vanish.", "The ground state's band edges weren't searched for again with spin–orbit coupling, so its gap with that may be too wide. The ground state's two gaps alone don't show whether spin–orbit coupling has inverted the bands."], "caution": "Some of these results are doubtful; see the notes after them.", "structure": {"cell": {"a": 7.59, "b": 10.796, "c": 7.668}, "sites": [["Pu", "4a", 0, 0, 0], ["Pu", "8g", 0.2336, 0.2651, 0.25], ["Hf", "4b", 0, 0.5, 0], ["O", "4c", 0, 0.1373, 0.25], ["O", "4c", 0, 0.4266, 0.25], ["O", "4c", 0, 0.869, 0.25], ["O", "16h", 0.2074, 0.3738, 0.5306]], "relaxed_in": "r²SCAN+U (U = 1 eV on Pu)", "starting_structure": "a guess, made by putting other elements into another crystal's structure, and relaxing or resizing it with learned potentials"}, "values": {"magnetic_order": "antiferromagnetic", "net_moment_μB_per_formula_unit": 0.0, "site_moments_μB": {"Pu1": [4.43, -4.43], "Pu2": [3.96, -3.96], "O1": [0.07, -0.07]}, "with_spin_orbit": {"sizes_of_spin_moments_μB": {"Pu": {"from": 3.81, "to": 4.26}}}, "without_it_on_the_same_k_points": {"sizes_of_spin_moments_μB": {"Pu": {"from": 3.96, "to": 4.43}}}}, "ground_state": {"method": "r²SCAN+U", "program": "dft", "energy_above_hull_meV_per_atom": 11}, "notes_on_the_results": {"notes": ["By their coarse meshes of k-points, the list's energies can be several meV off.", "Spins are parallel out to 3.55 Å, and opposed in all of the Pu1–Pu2 pairs at 3.77 Å and in none of the Pu1–Pu1 pairs at 3.83 Å.", "This is the lowest state found from 19 collinear starts. The list's distances and energies, per Pu, are from rougher runs with fewer k-points, on the structure relaxed from parallel spins. With the full k-points, and relaxed only where that promised a gain, this state lies 2.4 meV per Pu below parallel spins. Relaxing this order promised next to no gain, so its structure is the one to which the parallel start relaxed. The list leaves out further states, from +0.6 up.", "The electrons with a U may settle in several states, and this is the lowest that a search found in this cell."]}}